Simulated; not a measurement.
{"formula": "Fr2ZrW3O12", "space_group": "C2", "property": "point defect", "of": {"defect": "Nb on Zr's site"}, "method": {"name": "HSE06 supercell at one k-point, with the atoms held where r²SCAN left them after a search in PBEsol, and corrected for its size", "program": "VASP 6.6.1, with our DFT code for the band gap and the permittivities, and pydefect 0.10.1 for the correction", "known_error": "Twenty donors' levels were 0.13 eV from measured ones on average, but the eight deeper than 0.1 eV were 0.3 off and the worst 1.2."}, "notes": ["Charges from +1 to −1 were calculated, in a supercell of 72 atoms whose images lie 10.5 Å apart. There, at one mean-value k-point, away from Γ, VASP relaxed nine defect structures with PBEsol, and then, with r²SCAN, the best at each charge that the defect held. A relaxation stops, often at its first step in the second functional, once it is predicted to gain under 4 meV more in the first or 8 meV in the second, and that gain is counted. One that runs out of steps may have up to 50 meV left. The size correction (after Kumagai and Oba) uses a static permittivity of 19 to 26 by axis.", "Only the nearest neighbours are listed, so longer bonds may be left out.", "In such a compound of W, HSE06's gap may be too wide as well as too narrow, and the levels' depths err with it.", "The remaining notes are on the crystal's structure and ground state.", "Nearly all the compounds of Fr from which the hull is built are copies of like elements' compounds, so a missing competing phase is likelier than usual.", "In a wide-gap oxide of Ti, V, Nb, Ta, Mo or W, the gap in r²SCAN is typically 0 to 15% below the measured edge of absorption, by our tests."], "caution": "Some of these results are doubtful; see the notes after them.", "values": {"host_band_gap_eV": 4.39, "stable_charges": null, "transition_levels": [{"charges": "+1/0", "above_valence_band_eV": null, "below_conduction_band_eV": null}]}, "structure": {"cell": {"a": 12.809, "b": 7.478, "c": 7.409, "beta": 124.93}, "sites": [["Fr", "4c", 0.1274, 0, 0.3775], ["Zr", "2a", 0, 0.5262, 0], ["W", "2b", 0, 0.4798, 0.5], ["W", "4c", 0.247, 0.735, 0.9796], ["O", "4c", 0.0617, 0.5257, 0.3288], ["O", "4c", 0.1214, 0.3238, 0.689], ["O", "4c", 0.1275, 0.6922, 0.6924], ["O", "4c", 0.1316, 0.3288, 0.0577], ["O", "4c", 0.1354, 0.718, 0.0659], ["O", "4c", 0.1901, 0.0125, 0.9399]], "relaxed_in": "r²SCAN", "starting_structure": "a guess, made by putting other elements into another crystal's structure, with its cell estimated from like compounds, by learned potentials and a fit to DFT's volumes"}, "ground_state": {"method": "r²SCAN", "program": "our DFT code", "energy_above_hull_meV_per_atom": 0, "magnetic_order": "none"}, "notes_on_the_results": {"notes": ["VASP then ran HSE06 on two of the defect's structures and on the perfect cell, with the atoms held. Those are the states that were stable in r²SCAN or might become so, with any other spin that lay lowest in PBEsol but that neither of the two could hold, and the hybrid hasn't tested any other charge. The valence-band top is the perfect cell's highest level, moved by r²SCAN's step from its k-point to the true top, and the gap of 4.4 eV is HSE06's by our DFT code. These values leave out spin–orbit coupling, which narrows the ground state's gap by 0.05 eV.", "The study in r²SCAN has these doubts. An electron traps itself beside it by 0.56 eV, and in the perfect crystal by 0.53 eV, so the defect hardly binds it, and the energy and levels at a charge of 0 aren't counted. The hybrid ran only on its structures, so a level beside a charge of 0 isn't settled here either.", "As the Fermi level rises through the gap, the defect's charge seems to go from +1 to 0. (+1/0) isn't settled, and came out 3.92 eV above the valence-band top and 0.47 eV below the conduction-band bottom. No negative state was found to be stable in the gap (but no starting structure put a second electron into the first one's distortion).", "Counting from the valence-band top, the study from r²SCAN's energies, in the same gap, has (+1/0) at 3.83 eV. That study's energy at a charge of 0 isn't plain r²SCAN's, whose self-interaction tends to spread a carrier. The trapped electron's energy is taken from its orbital, as calculated in the same structure without that carrier. Not all of that study's levels are settled.", "At a charge of +1, it has 6 O at 1.99 to 2.02 Å, where Zr had 6 O at 2.09 Å. At a charge of 0, with one unpaired electron and 56% of the atoms' spin on one W, it has 6 O at 1.98 to 2.03 Å, where Zr had 6 O at 2.09 Å.", "With self-interaction taken out, the study in r²SCAN traps an electron 0.55 eV from the conduction-band bottom, at a charge of 0. Methods can differ by half an eV or more on such a carrier, even on one structure.", "Where Nb has a partly filled d or f shell, its levels are less sure, since its structures and spins come from semilocal functionals, and a hybrid too can misplace such a shell. At a charge of −1 the extra electrons spread widely from each of the search's usual starting structures that settled in PBEsol, whose conduction band lies too low. So three distorted starting structures were relaxed again at a k-point where that band lies 0.11 eV higher. None gave a settled structure with those electrons localised in the gap. A DX centre isn't ruled out."]}, "run_times": {"this_property": ["Our DFT code, r²SCAN single point (18 atoms, 3×3×3 k-mesh): 34 s on 4 vCPUs (Intel Xeon).", "Our DFT code, HSE06 single point with band energies (18 atoms, 16 k-points, bands at 2 k-points): 1.7 min on 16 vCPUs (Intel Xeon).", "Our DFT code, r²SCAN single point with band energies (18 atoms, 4×4×4 k-mesh, bands at 4 k-points): 93 s on 4 vCPUs (Intel Xeon).", "Our DFT code, r²SCAN DFPT Γ-point phonons, permittivity and Born charges with their ground state (18 atoms, 3×3×3 k-mesh, 4×4×4 k-mesh for the field's response in a reduced basis): 8.2 min on 16 vCPUs (AMD EPYC).", "pydefect, finite-size charge corrections, 16 runs: 2 to 6 s each on 4 vCPUs (AMD EPYC), summing to 43 s.", "Its runs, timed or not, include those on the perfect crystal, and the semilocal search for the defect's structures."]}}